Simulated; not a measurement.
{"formula": "Cs2KAg2Br7", "space_group": "I4/mmm", "property": "plasma frequency and Fermi velocity", "method": {"name": "r²SCAN+rVV10", "program": "The DFT code and BoltzTraP2 26.3.1", "known_error": "In our tests on 28 metals, its plasma frequencies missed the measured ones by 13% in the median and were mostly too high, most of all in the magnets Fe and FeSn, at 1.7 and 2.6 times the measured."}, "notes": ["BoltzTraP2 interpolated the bands from 157 irreducible k-points. The sums over the Fermi surface are at 300 K, without spin–orbit coupling. The plasma frequency is Drude's, unscreened. All electrons are taken to have one mean free path λ, which isn't calculated. Correlations that make electrons heavier are left out."], "caution": "The crystal's structure or ground state is in some doubt; see the notes after the results.", "values": {"plasma_frequency_eV": 2.31, "rms_fermi_velocity_1e5_m_per_s": 6.12, "resistivity_times_mean_free_path_1e-16_ohm_m2": 56.8, "lowest_plasma_frequency_eV": 0.23, "highest_plasma_frequency_eV": 2.83, "resistivity_times_mean_free_path_along_best_axis_1e-16_ohm_m2": 38.0, "resistivity_times_mean_free_path_along_worst_axis_1e-16_ohm_m2": null}, "structure": {"cell": {"a": 5.36, "c": 27.704}, "sites": [["Cs", "4e", 0, 0, 0.1787], ["K", "2a", 0, 0, 0], ["Ag", "4e", 0, 0, 0.4047], ["Br", "2b", 0, 0, 0.5], ["Br", "4e", 0, 0, 0.3079], ["Br", "8g", 0, 0.5, 0.0877]], "relaxed_in": "r²SCAN+rVV10", "starting_structure": "a calculated one from the Alexandria database"}, "ground_state": {"method": "r²SCAN+rVV10", "program": "dft", "energy_above_hull_meV_per_atom": 31, "magnetic_order": "none"}, "notes_on_the_results": {"notes": ["The plasma frequency is 2.83 eV in the ab plane and 0.23 along c, with a root mean square of 2.31. On their own k-mesh, these sums have 0.18 states per eV and atom at the Fermi level.", "The resistivity times λ is 38.0 × 10⁻¹⁶ Ω m² in the ab plane and 5200 along c, with a harmonic mean of 56.8. A product of over 999 isn't given as a value, since it is only rough, and the k-mesh's noise can make it far too low.", "The remaining notes are on the crystal's structure and ground state.", "By the formula's charges, there are holes on its Ag or its anions, which r²SCAN+rVV10 may spread too far. So the real crystal may have moments or a gap, as most other salts with such holes do in our calculations."]}, "run_times": {"this_property": ["r²SCAN+rVV10 single point with band energies, 5 runs (12 atoms, 128 k-points): from 4 s (bands at 30 k-points) to 43 s (bands at 320 k-points) on 16 vCPUs, summing to 1.9 min.", "BoltzTraP2, band interpolation and Boltzmann transport, 3 runs (12 atoms, 3 bands): from 2 s (30 irreducible k-points) to 2 s (157 irreducible k-points) on 4 vCPUs (Intel Xeon), summing to 6 s.", "Together these used 32 vCPU-minutes."]}}